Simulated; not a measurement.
{"formula": "MgZrS3", "space_group": "P2_1/m", "property": "refractive index and optical absorption", "method": {"name": "r²SCAN by independent particles, moved to HSE06's gap, without excitons, local fields, phonons or spin–orbit coupling", "program": "dft", "known_error": "In our tests on 54 crystals with direct gaps over 1.2 eV, it missed the refractive index measured below the gap by 3% on average, while Abbe numbers were about a quarter too high, and absorption near the edge was often only half the measured."}, "notes": ["The onsets share the error of HSE06's gap. In our tests on 150 semiconductors to which it gave 1 to 4 eV, HSE06 missed the measured gap by 0.3 eV on average, and was up to about 1 eV too narrow in ionic ones.", "The remaining notes are on the crystal's structure and ground state.", "The gap in r²SCAN is typically 20 to 30% too narrow, by our tests."], "caution": "Some of these results are doubtful; see the notes after them.", "values": {"refractive_index_at_long_wavelengths": 2.65, "electronic_permittivity": 7.03, "refractive_index_at_589_nm": 3.03, "refractive_index_at_589_nm_by_polarisation": {"at 23° from a": 2.75, "at 34° from c": 3.14, "along b": 3.18}, "birefringence_at_long_wavelengths": 0.285, "birefringence_at_589_nm": 0.425, "abbe_number": null, "onset_of_direct_absorption_at_1_per_μm_eV": 2.27, "onset_above_band_gap_eV": 0.37, "onset_of_direct_absorption_at_10_per_μm_eV": 2.77, "direct_absorption_at_589_nm_per_μm": 0.32, "efficiency_of_an_ideal_solar_cell_0.5_μm_thick_by_direct_absorption_percent": 15.5}, "structure": {"cell": {"a": 6.507, "b": 3.72, "c": 9.065, "beta": 101.44}, "sites": [["Mg", "2e", 0.2179, 0.25, 0.4615], ["Zr", "2e", 0.3468, 0.25, 0.8341], ["S", "2e", 0.5428, 0.25, 0.3427], ["S", "2e", 0.7291, 0.25, 0.9954], ["S", "2e", 0.9925, 0.25, 0.6717]], "relaxed_in": "r²SCAN", "starting_structure": "a calculated one from the Alexandria database"}, "ground_state": {"method": "r²SCAN", "program": "dft", "energy_above_hull_meV_per_atom": 46, "magnetic_order": "none"}, "notes_on_the_results": {"notes": ["Every transition is moved up by 0.48 eV, which makes the least direct gap 1.89 eV, as in HSE06. That is also its band gap.", "The transition across r²SCAN's least direct gap, at Γ, is forbidden or nearly so: its Kane energy 2|p|²/m is under 0.01 eV. The first transition at that point whose mean Kane energy is 1 eV or more lies 1.20 eV higher.", "Direct absorption that is under 1 per μm, but can still matter in a thick piece, begins at the least direct gap of 1.89 eV.", "Some polarisation reaches 1 per μm at 2.18 eV, and at 2.35 eV all of them do, a spread of 0.17 eV. The first polarisation lies at 35° from a and the last nearly perpendicular to the bc plane, 52° apart.", "Up to 9 eV, the mean ε₂, smoothed, has peaks of 10 at 3.5 eV, 8.3 at 6.3 eV and 6.7 at 7.9 eV.", "Light of 589 nm lies above the direct gap, so the index there is the real part of a complex one, which we haven't tested and which can change fast with the wavelength. The mean index rises by 0.4028 from 656 to 486 nm, for an Abbe number of 5.0, which doesn't count, since the crystal absorbs at or near those wavelengths.", "Sunlight (AM1.5G) offers 17.1 mA/cm² above the band gap of 1.89 eV, of which a film 500 nm thick on a mirror, with no reflection at its front, absorbs 10.7. With only the radiative loss of a perfect absorber with that gap, a film's efficiency would be 15.5%."]}, "run_times": {"this_property": ["HSE06 single point with band energies (10 atoms, 72 k-points, bands at 5 k-points): 24 s on 16 vCPUs (AMD EPYC).", "r²SCAN single point with independent-particle optics, 2 runs (10 atoms, 80 k-points): 15 s (1 k-point for the optics, 25 empty bands) and 8.0 min (52 empty bands) on 4 vCPUs (AMD EPYC).", "Together these used 39 vCPU-minutes."]}}